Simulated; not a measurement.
{"formula": "C7H9LiO9S", "space_group": "P-1", "property": "refractive index and optical absorption", "method": {"name": "r²SCAN+rVV10 by independent particles, moved to HSE06's gap, without excitons, local fields, phonons or spin–orbit coupling", "program": "dft", "known_error": "In our tests on three crystals of molecules or rare-gas atoms the refractive index was 6 to 9% too high, partly because their relaxed cells are denser than the measured ones."}, "notes": ["Local fields, which are strong in a molecule or a molecular ion, would lower the index most along its bonds, and can halve the birefringence, though they hardly changed a carbonate's.", "The onsets rest on HSE06's gap, which is too narrow in such crystals, and leave out excitons, which lower a real edge and so take back much of that error, or reverse it. In our two tests, that gap lay 0.3 and 0.4 eV above the measured edge of absorption.", "Coordinates of k are in the reciprocal axes of the conventional cell.", "The remaining notes are on the crystal's structure and ground state.", "In a crystal of molecules, the gap in r²SCAN+rVV10 was typically 35 to 45% narrower than by G₀W₀ in our tests."], "values": {"refractive_index_at_long_wavelengths": 1.72, "electronic_permittivity": 2.95, "refractive_index_at_589_nm": 1.77, "refractive_index_at_589_nm_by_polarisation": {"along a": 1.54, "at 48° from b": 1.81, "at 35° from c": 1.93}, "birefringence_at_long_wavelengths": 0.329, "birefringence_at_589_nm": 0.385, "abbe_number": 17, "onset_of_direct_absorption_at_1_per_μm_eV": 3.29, "onset_above_band_gap_eV": 0.11, "onset_of_direct_absorption_at_10_per_μm_eV": 4.1, "direct_absorption_at_589_nm_per_μm": 0, "efficiency_of_an_ideal_solar_cell_0.5_μm_thick_by_direct_absorption_percent": 1.7}, "structure": {"cell": {"a": 6.388, "b": 8.286, "c": 10.566, "alpha": 99.52, "beta": 105.42, "gamma": 103.41}, "sites": [["Li", "2i", 0.1557, 0.4284, 0.2008], ["H", "2i", 0.0712, 0.6044, 0.4306], ["H", "2i", 0.1072, 0.1109, 0.1401], ["H", "2i", 0.126, 0.799, 0.0066], ["H", "2i", 0.117, 0.2488, 0.9742], ["H", "2i", 0.1173, 0.8287, 0.3273], ["H", "2i", 0.1772, 0.4482, 0.7931], ["H", "2i", 0.1806, 0.6062, 0.7279], ["H", "2i", 0.4002, 0.3296, 0.5932], ["H", "2i", 0.4134, 0.9382, 0.8578], ["C", "2i", 0.1889, 0.9095, 0.429], ["C", "2i", 0.224, 0.1636, 0.3318], ["C", "2i", 0.2135, 0.8354, 0.5379], ["C", "2i", 0.2555, 0.087, 0.449], ["C", "2i", 0.3081, 0.9396, 0.6706], ["C", "2i", 0.3482, 0.1919, 0.5791], ["C", "2i", 0.3743, 0.1177, 0.6891], ["O", "2i", 0.0371, 0.2336, 0.0407], ["O", "2i", 0.0809, 0.5055, 0.7397], ["O", "2i", 0.14, 0.0491, 0.2135], ["O", "2i", 0.1533, 0.6658, 0.5258], ["O", "2i", 0.2678, 0.3183, 0.3411], ["O", "2i", 0.2988, 0.3142, 0.8805], ["O", "2i", 0.3265, 0.8566, 0.7705], ["O", "2i", 0.332, 0.6053, 0.1514], ["O", "2i", 0.4336, 0.8472, 0.0548], ["S", "2i", 0.4853, 0.2555, 0.8522]], "relaxed_in": "r²SCAN+rVV10", "starting_structure": "a measured one from the Crystallography Open Database"}, "ground_state": {"method": "r²SCAN+rVV10", "program": "dft", "energy_above_hull_meV_per_atom": 120, "magnetic_order": "none"}, "notes_on_the_results": {"notes": ["Every transition is moved up by 0.74 eV, which makes the least direct gap 3.18 eV, as in HSE06. That is also its band gap, to within 0.02 eV.", "The transition across r²SCAN+rVV10's least direct gap, at the zone-boundary point k = (0, 0, 0.5), is forbidden or nearly so: its Kane energy 2|p|²/m is under 0.01 eV. The first transition at that point whose mean Kane energy is 1 eV or more lies 0.95 eV higher.", "Some polarisation reaches 1 per μm at 3.19 eV, and at 4.08 eV all of them do, a spread of 0.89 eV. The first polarisation lies along a and the last at 6° from a, 8° apart. In between, the strongest absorption falls back to 1.5 per μm, at 4.07 eV.", "Up to 10 eV, the mean ε₂, smoothed by 0.1 eV, has 5 peaks, of which the lowest in energy and the most prominent are 3.7 at 4.2 eV, 3.2 at 5.0 eV, 1.2 at 6.1 eV and 1.0 at 7.4 eV.", "Sunlight (AM1.5G) offers 1.1 mA/cm² above the band gap of 3.17 eV, of which a film 500 nm thick on a mirror, with no reflection at its front, absorbs 0.6. With only the radiative loss of a perfect absorber with that gap, a film's efficiency would be 1.7%.", "The remaining notes are on the crystal's structure and ground state.", "Its volume ends 5% smaller than in the measured structure from which it began. The calculation leaves out thermal and zero-point expansion."]}, "run_times": {"this_property": ["HSE06 single point with band energies (54 atoms, 24 k-points, bands at 4 k-points): 36 s on 32 vCPUs (Intel Xeon).", "r²SCAN+rVV10 single point with independent-particle optics (54 atoms, 40 k-points, 227 bands, k·p interpolation between the k-points): 56 s on 16 vCPUs (AMD EPYC).", "r²SCAN+rVV10 single point with independent-particle optics (54 atoms, 40 k-points, 1 k-point for the optics, 70 empty bands): 39 s on 16 vCPUs (AMD EPYC).", "Together these used 45 vCPU-minutes."]}}